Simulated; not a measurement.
{"formula": "Rb8Pt3O8", "space_group": "C2/m", "property": "magnetic ground state among collinear orders", "method": {"name": "r²SCAN+rVV10", "program": "dft", "known_error": "On insulators without a U in our tests, it told rightly whether a magnet has a net moment or is an antiferromagnet in 124 of 135, missed measured ordered moments by 0.4 μB on average, and gave an order to 9 of 22 that really have none. Its competing phases and elements may have used any of our builds. Put on one zero, their energies agreed within 0.13 meV per atom in nine of ten, but about one magnetic run in fifty ended in another state."}, "notes": ["The moments are spins alone, and a site's is that within a sphere whose radius is about 0.4 of its atom's shortest bond.", "A label such as Pt1 counts that element's sites, in the structure's order.", "The values with spin–orbit coupling rest on a further run, with no atom moved and the spins started along c. All the others leave it out.", "The ground state's band edges weren't searched for again with spin–orbit coupling, so its gap with that may be too wide. The ground state's two gaps alone don't show whether spin–orbit coupling has inverted the bands.", "Without a U, the gap in r²SCAN+rVV10 of a compound with moments on an open d shell can be several times too narrow.", "With spin–orbit coupling a gap in r²SCAN+rVV10 is usually too narrow, unless the bands are inverted, so it needn't be nearer the real one than the gap without.", "The magnetic orders were compared without spin–orbit coupling, which is strong on Pt, and can change which is lowest."], "caution": "Some of these results are doubtful; see the notes after them.", "structure": {"cell": {"a": 19.984, "b": 5.709, "c": 8.04, "beta": 104.36}, "sites": [["Rb", "4i", 0.1067, 0, 0.4541], ["Rb", "4i", 0.1706, 0, 0.9556], ["Rb", "4i", 0.3005, 0, 0.729], ["Rb", "4i", 0.4764, 0, 0.251], ["Pt", "2a", 0, 0, 0], ["Pt", "4i", 0.317, 0, 0.3192], ["O", "4i", 0.023, 0, 0.7921], ["O", "4i", 0.2201, 0, 0.3052], ["O", "4i", 0.3138, 0, 0.0811], ["O", "4i", 0.3963, 0, 0.5073]], "relaxed_in": "r²SCAN+rVV10", "starting_structure": "a calculated one from the Alexandria database"}, "values": {"magnetic_order": "antiferromagnetic", "kind_of_order_is_decided_in_this_method": true, "net_moment_μB_per_formula_unit": 0.0, "site_moments_μB": {"Pt1": [0.67, -0.67], "Pt2": [0.31, -0.31], "O1": [0.46, -0.46], "O2": [0.19, -0.19], "O3": [0.19, -0.19], "O4": [0.06, -0.06]}, "with_spin_orbit": {"sizes_of_spin_moments_μB": {"Pt": {"from": 0.3, "to": 0.66}, "O": {"from": 0.06, "to": 0.45}}}, "without_it_on_the_same_k_points": {"sizes_of_spin_moments_μB": {"Pt": {"from": 0.31, "to": 0.67}, "O": {"from": 0.06, "to": 0.46}}}, "list_of_orders": [{"order": "the ground state's order (spins opposed in half of the Pt2–Pt2 pairs at 5.26 Å, half of the Pt1–Pt2 pairs at 5.72 Å, half of the Pt2–Pt2 pairs at 5.90 Å and none at 7.17 Å)", "energy_meV_per_magnetic_atom": -9.6}, {"order": "spins opposed in half of the Pt2–Pt2 pairs at 5.26 Å, half of the Pt1–Pt2 pairs at 5.72 Å, half of the Pt2–Pt2 pairs at 5.90 Å and all at 7.17 Å", "energy_meV_per_magnetic_atom": -7.9}, {"order": "spins opposed in all of the Pt2–Pt2 pairs at 5.26 Å, all of the Pt1–Pt2 pairs at 5.72 Å, none of the Pt2–Pt2 pairs at 5.90 Å and all at 7.17 Å", "energy_meV_per_magnetic_atom": -7.3}, {"order": "parallel spins", "energy_meV_per_magnetic_atom": 0}]}, "ground_state": {"method": "r²SCAN+rVV10", "program": "dft", "energy_above_hull_meV_per_atom": 79}, "notes_on_the_results": {"notes": ["By their coarse meshes of k-points, the list's energies can be several meV off.", "Spins are opposed in all of the Pt1–Pt1 pairs at 5.71 Å and in all at 8.04 Å. The spins form alternating (1 1 −1) layers, 4.6 Å apart.", "This is the lowest state found from 14 collinear starts. The list's distances and energies, per magnetic atom, are from rougher runs with fewer k-points, on the structure relaxed from parallel spins. With the full k-points, and relaxed only where that promised a gain, this state lies 9.6 meV per magnetic atom below parallel spins. Relaxing this order promised next to no gain, so its structure is the one to which the parallel start relaxed. The list leaves out further states, from −6.5 up. The atoms that count as magnetic here are 1/3 of the Pt."]}}